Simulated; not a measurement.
{"property": "core-level binding energies and their shifts (XPS)", "surface": "hydroxylated bixbyite In₂O₃(111), with 3.4 bridging OH per nm²", "species": "What this step leaves on the surface.", "step": "First ligand exchange, on hydroxylated bixbyite In₂O₃(111), with 3.4 bridging OH per nm²: GaMe₃ binds at O–H and loses Me as CH₄", "equation": "O–H* + GaMe₃ → O–GaMe₂* + CH₄", "notation": "A star marks what is bound to the surface. Me is methyl.", "molecules": ["GaMe₃, trimethylgallium (TMGa)", "CH₄, methane"], "structure_from": "r²SCAN+rVV10 in our DFT code relaxed it, after a search with a learned potential. In that functional the step's energy is -2.15 eV, where a negative one is downhill. That doesn't show that the step occurs, and the product may have lower forms.", "series": ["Core levels after a step on several surfaces: GaMe₃ binds at X–H and loses Me as CH₄, changing the surface", "Core levels after a step on hydroxylated bixbyite In₂O₃(111), with 3.4 bridging OH per nm²: MMe₃ binds at O–H and loses Me as CH₄, changing the central atom M"], "slab": "The slab was cut from the bulk crystal, with 3 trilayers, of which the lowest is held. Water was split on it, at places that were sought with the learned potential PET-MAD and ranked in r²SCAN+rVV10. Its back has the same ending, which is held too. Here its cell has 78 O, 48 In, 17 H, Ga and 2 C in all, on 1.78 nm², which makes 0.56 of the added species per nm².", "definition": "A binding energy is the energy that takes one electron out of that atom's core shell, with the other electrons relaxed and the nuclei held, as in the main line of an X-ray photoelectron spectrum (XPS). It counts from the clean face's vacuum level, with the substrate's own lines held where they are on the clean face, as spectra are aligned in practice. A measured spectrum counts from the sample's Fermi level, and so lies several eV lower, so it's the distances between the lines here, the substrate's included, that compare with one. A shift is this line less the other, so that a positive one is a higher binding energy. Its initial-state part is the change in the depth of the shell's Kohn–Sham level without a hole, and its final-state part is the rest, which is negative where the hole is better screened. Satellites, multiplets and vibrations are left out.", "method": "Plane-wave PAW DFT in VASP 6.6.1, in r²SCAN, HSE06 and PBEsol, all on that one structure, with a cutoff of 450 eV, real-space projectors, Gaussian smearing of 0.05 eV, the Γ point, and the Coulomb kernel cut off across the vacuum. The PAW files are O, In_d, H, Ga_d and C. Each energy is the difference of two self-consistent total energies, with and without the hole (ΔSCF). The hole is spherical and has no spin, and the rest of the core is frozen. The runs have no spin. The electron leaves the slab. Our own classical correction turns the thin slab, with a hole in every cell, into a thick solid with one hole. It treats the hole as a charge in a layered dielectric (after Komsa and Pasquarello, Phys. Rev. Lett. 110, 095505, 2013), whose permittivity is the slab's own answer to a field in r²SCAN. With a hole the bands' fillings are held, with few or no empty bands, so VASP's warnings of too few bands and of their order are expected. The energy is minimised until a step gains under 3 meV, or for at most 16 steps (twice, if those still gain over 30), in PBEsol from the ground state's orbitals, and then in each other functional from the last one's. That aims at the state which grows out of the ground state, though where the hole pulls an empty level down, electrons can drift into it. Charges are Bader's, from critic2, and count the hole's own. They're only a rough guide to a shift, since a hole makes its atom's basin swell, and the border between two atoms of one element moves easily. So a species' gain of Bader electrons overstates what the hole draws from the slab, most of all where its atom is bonded to the surface. A bond here is a distance within about 0.4 Å of the sum of two covalent radii.", "scale": "The calculation gives only differences, so each functional is made to match one measured line of each element, which no shift depends on: Ga 2p3/2 at 1116.4 eV from the Fermi level in gallium (as given by the X-Ray Data Booklet), with HSE06 made to match r²SCAN on GaMe3 gas instead; C 1s at 290.84 eV in CH4 gas (as given by Wang and Chong, 2025); O 1s at 539.9 eV in H2O gas (as given by Ozaki et al., 2016); In 3d5/2 at 443.9 eV from the Fermi level in indium (as given by the X-Ray Data Booklet), with HSE06 made to match r²SCAN on InMe3 gas instead. ", "known_errors": "Our lab check was on OH, water and small molecules on oxides, half of them on TiO₂. r²SCAN missed 14 measured shifts between two lines of one element in one sample by 0.30 eV on average, or 11% of their mean size (HSE06 by 0.31 eV and PBEsol by 0.29 eV), and by 1.1 at most, and had the right sign in 14 of the 14 of 0.2 eV or more. It missed 4 distances between lines of unlike elements by 0.34 eV on average, or 0.16% (HSE06 by 0.26 eV and PBEsol by 0.53 eV), and by 0.5 at most. That met our own marks. It had no case like this one, with such a species on this sort of substrate, so these values' errors may be larger. The scale of Ga and In is set in a metallic crystal, and carries over to other materials less well. On such scales r²SCAN's binding energies of gases were off from measurements by -0.1 to +0.1 eV for Sn, -1.2 to -0.3 eV for Ti, -1.1 to -0.3 eV for Cr, +0.3 to +0.4 eV for Fe and +0.2 to +0.9 eV for Co (at most 0.3%), and no other element was tested. A distance between such a line and another element's has that error too, and shifts between like compounds should be surer. On the molecules by which we chose the PAW files, r²SCAN's shifts differed on average from those of all-electron PySCF, whose whole core relaxes, by 0.04 eV for Ga (2%; 4 molecules; 0.29 eV in the final-state part alone), 0.05 eV for C (1%; 10 molecules; 0.03 eV in the final-state part alone), 0.03 eV for O (2%; 8 molecules; 0.05 eV in the final-state part alone) and 0.04 eV for In (2%; 3 molecules; 0.08 eV in the final-state part alone). In tests on a few insulators and semiconductors, a line moved by 0.03 eV on average and 0.16 at most with the holes twice as far apart, at the same coverage (21 holes, in PBEsol); by 0.03 eV on average and 0.10 at most with a thicker slab (9 holes, in PBEsol); by 0.01 eV on average and 0.08 at most with a finer k-mesh (15 holes, in PBEsol); by 0.03 eV on average and 0.13 at most with a cutoff of 600 eV and exact projectors (9 holes, in r²SCAN). Between our thin slabs of one compound, the distance of the substrate's own lines from each other varies by up to about 0.4 eV (0.7 in SrTiO₃). No shift of a surface species from a free molecule was checked against measurements, and such a one also has the error of the face's vacuum level. The lines are for this coverage, and include the field of the species in the other cells. In three PBEsol tests outside metals, a quarter of the coverage moved a line by 0.14 to 0.37 eV, or 14 to 27% of the species' change to the vacuum level. A line also depends on its structure: bonds 0.02 Å shorter moved one molecule's Hf 4f by 0.22 eV.", "substrate": {"about": "Its own lines are of a hole on one atom near the clean slab's middle, which is only 4 Å under its outermost atoms, moved by their initial-state shifts to the mean of that element's atoms there.", "binding_energy_eV": {"In 3d5/2": {"r²SCAN": 448.24, "HSE06": 448.26, "PBEsol": 448.19}, "O 1s": {"r²SCAN": 533.87, "HSE06": 533.83, "PBEsol": 534.06}}, "standard_deviation_of_those_atoms'_levels_in_r²SCAN_eV": {"In": 0.26, "O": 0.22}, "electronic_permittivity_in_the_slab's_middle_in_r²SCAN": 4.3, "change_of_the_vacuum_level_from_the_clean_face's_in_r²SCAN_eV": 0.41}, "lines": [{"line": "Ga 2p3/2", "atom": "Ga1", "which_is": "Ga in C2H6Ga, bonded to 2 C, and to 2 O of the surface", "atoms_like_it_with_itself": 1, "bond_lengths_ang": {"C": [1.95, 1.97], "surface O": [1.92, 1.98]}, "height_over_the_clean_face's_outermost_heavy_atom_ang": 1.4, "binding_energy_eV": {"r²SCAN": 1121.06, "HSE06": 1121.08, "PBEsol": 1120.96}, "shifts": [{"from": "free GaMe3's Ga bonded to 3 C", "eV": {"r²SCAN": -2.1, "HSE06": -2.08, "PBEsol": -2.12}, "initial-state_part_in_r²SCAN_eV": -1.07, "final-state_part_in_r²SCAN_eV": -1.03}], "in_r²SCAN": {"bader_charge_without_and_with_the_hole_e": [1.49, 1.8], "species'_gain_of_bader_electrons_with_the_hole": 0.27, "correction_for_the_hole's_images_already_included_eV": 2.05}}, {"line": "C 1s", "atom": "C2", "which_is": "C in C2H6Ga, bonded to 3 H and Ga", "atoms_like_it_with_itself": 1, "bond_lengths_ang": {"H": [1.09, 1.09, 1.09], "Ga": [1.95]}, "height_over_the_clean_face's_outermost_heavy_atom_ang": 2.1, "binding_energy_eV": {"r²SCAN": 287.71, "HSE06": 287.72, "PBEsol": 287.8}, "shifts": [{"from": "free GaMe3's C bonded to 3 H and Ga", "eV": {"r²SCAN": -1.86, "HSE06": -1.87, "PBEsol": -1.87}, "initial-state_part_in_r²SCAN_eV": -0.81, "final-state_part_in_r²SCAN_eV": -1.05}], "in_r²SCAN": {"bader_charge_without_and_with_the_hole_e": [-0.41, -1.22], "species'_gain_of_bader_electrons_with_the_hole": 0.15, "correction_for_the_hole's_images_already_included_eV": 2.14}}, {"line": "C 1s", "atom": "C3", "which_is": "C in C2H6Ga, bonded to 3 H and Ga", "atoms_like_it_with_itself": 1, "bond_lengths_ang": {"H": [1.09, 1.09, 1.1], "Ga": [1.97]}, "height_over_the_clean_face's_outermost_heavy_atom_ang": 2.3, "binding_energy_eV": {"r²SCAN": 288.24, "HSE06": 288.26, "PBEsol": 288.32}, "shifts": [{"from": "free GaMe3's C bonded to 3 H and Ga", "eV": {"r²SCAN": -1.33, "HSE06": -1.33, "PBEsol": -1.36}, "initial-state_part_in_r²SCAN_eV": -0.28, "final-state_part_in_r²SCAN_eV": -1.05}], "in_r²SCAN": {"bader_charge_without_and_with_the_hole_e": [-0.41, -1.22], "species'_gain_of_bader_electrons_with_the_hole": 0.15, "correction_for_the_hole's_images_already_included_eV": 2.15}}, {"line": "O 1s", "atom": "O4", "which_is": "surface O bonded to H and In, and to Ga of the species", "atoms_like_it_with_itself": 1, "bond_lengths_ang": {"H": [0.96], "In": [2.18], "species Ga": [1.98]}, "height_over_the_clean_face's_outermost_heavy_atom_ang": 0.7, "binding_energy_eV": {"r²SCAN": 535.92, "HSE06": 535.88, "PBEsol": 535.93}, "shifts": [{"from": "the substrate's own line", "eV": {"r²SCAN": 2.05, "HSE06": 2.06, "PBEsol": 1.87}, "initial-state_part_in_r²SCAN_eV": 0.65, "final-state_part_in_r²SCAN_eV": 1.4}], "in_r²SCAN": {"bader_charge_without_and_with_the_hole_e": [-1.27, -0.79], "correction_for_the_hole's_images_already_included_eV": 1.96}}, {"line": "In 3d5/2", "atom": "In5", "which_is": "surface In bonded to 5 O", "atoms_like_it_with_itself": 1, "bond_lengths_ang": {"O": [2.09, 2.12, 2.14, 2.17, 2.27]}, "height_over_the_clean_face's_outermost_heavy_atom_ang": -1.5, "binding_energy_eV": {"r²SCAN": 448.75, "HSE06": 448.81, "PBEsol": 448.67}, "shifts": [{"from": "the substrate's own line", "eV": {"r²SCAN": 0.51, "HSE06": 0.55, "PBEsol": 0.49}, "initial-state_part_in_r²SCAN_eV": 0.46, "final-state_part_in_r²SCAN_eV": 0.05}], "in_r²SCAN": {"bader_charge_without_and_with_the_hole_e": [1.88, 2.28], "correction_for_the_hole's_images_already_included_eV": 1.7}}, {"line": "O 1s", "atom": "O6", "which_is": "surface O bonded to 3 In, and to Ga of the species", "atoms_like_it_with_itself": 1, "bond_lengths_ang": {"In": [2.15, 2.24, 2.31], "species Ga": [1.92]}, "height_over_the_clean_face's_outermost_heavy_atom_ang": -0.4, "binding_energy_eV": {"r²SCAN": 534.19, "HSE06": 534.14, "PBEsol": 534.37}, "shifts": [{"from": "the substrate's own line", "eV": {"r²SCAN": 0.32, "HSE06": 0.32, "PBEsol": 0.31}, "initial-state_part_in_r²SCAN_eV": 0.13, "final-state_part_in_r²SCAN_eV": 0.19}], "in_r²SCAN": {"bader_charge_without_and_with_the_hole_e": [-1.29, -0.82], "correction_for_the_hole's_images_already_included_eV": 1.85}}], "agreement_of_the_functionals": {"shifts_whose_sign_they_agree_on": 6, "shifts_whose_sign_they_disagree_on": 0, "their_mean_span": "0.05 eV, or 4% of the shifts' mean size"}, "clean_face's_top_atoms'_binding_energies_in_r²SCAN_eV": ["O bonded to H and 2 In, 0.0 Å deep: 535.39", "In bonded to 6 O, 1.2 Å deep: 448.66", "O bonded to H and 3 In, 0.3 Å deep: 536.43", "O bonded to 3 In, 0.8 Å deep: 533.67", "In bonded to 5 O, 1.3 Å deep: 448.44", "O bonded to 4 In, 2.2 Å deep: 533.57", "O bonded to 4 In, 1.9 Å deep: 534.00", "In bonded to 5 O, 1.7 Å deep: 448.78"], "structure": {"about": "In Å, with z along the outward normal. The atoms with lines are numbered, and the rest of the species and the slab's nearest atoms follow.", "cell_ang": [[14.324, 0.0, 0.0], [-7.162, 12.405, 0.0], [0.0, 0.0, 24.0]], "atoms": ["Ga1 0.00 0.00 0.00", "C2 -0.17 -1.82 0.68", "C3 0.77 1.58 0.90", "O4 -1.75 0.60 -0.71", "In5 -4.96 1.06 -2.91", "O6 0.64 -0.03 -1.81", "H 0.49 1.63 1.95", "H 0.43 2.50 0.42", "H 1.87 1.55 0.88", "H -0.70 -1.83 1.63", "H -0.72 -2.45 -0.03", "H 0.81 -2.27 0.83", "H -2.06 1.39 -0.25", "O -6.78 0.19 -2.33", "H 2.10 2.91 -0.79", "O -3.02 1.72 -3.47", "O -5.23 1.04 -5.03", "In 2.23 0.95 -2.88", "O -5.08 3.12 -2.22", "In -1.11 1.17 -2.72", "In 0.46 -1.95 -2.96", "O -4.55 -1.16 -3.21", "O -1.13 -3.26 -2.36", "O 2.33 -0.96 -3.84", "O -1.36 -0.74 -3.65", "O 0.60 1.96 -3.85", "O 2.26 2.95 -1.74", "H 4.00 0.09 -0.76", "O -1.19 3.29 -2.16", "O 2.00 -3.13 -2.08", "In -6.70 -1.74 -3.15", "O 3.95 -0.02 -1.72", "In -3.31 2.17 -5.58", "In -3.14 3.94 -2.64", "In -4.65 -0.94 -5.68"]}, "run_times": ["the ground state of a slab in VASP, in PBEsol and then r²SCAN and then HSE06, with its answer to a field (146 atoms): 4,949 s on 16 vCPUs (AMD EPYC).", "a core hole of a slab in VASP, in PBEsol and then r²SCAN and then HSE06, 6 runs (146 atoms): 2,581 to 4,251 s each on 16 vCPUs (AMD EPYC, Intel Xeon)."]}